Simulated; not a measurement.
{"formula": "Yb2O2(SO4)", "space_group": "C2/c", "property": "magnetic ordering temperature, exchange couplings and magnons", "method": {"name": "r²SCAN fit to collinear orders' energies, with a classical Monte Carlo", "program": "The DFT code and UppASD 6.0.2", "known_error": "Our tests had too few crystals with such spins to give its error."}, "notes": ["These values belong to the calculated collinear order, which may well not be the real one, and another order would have others.", "The couplings are from the energies of collinear orders, with the relaxed crystal held. 13 runs were made, in cells of up to 36 atoms. The k-meshes have 48 to 108 points.", "The Curie–Weiss temperature is much rougher than an ordering temperature, and can have the wrong sign where couplings compete.", "With the same couplings, quantum spins S would have mean-field and Curie–Weiss temperatures (S + 1)/S times as large as these classical ones.", "The remaining notes are on the crystal's structure and ground state.", "r²SCAN binds trivalent Yb too weakly, by about 0.6 eV for each Yb atom beyond its usual error, and divalent YbCl₂ by 0.4, in our tests against measurement. It also puts Yb's filled 4f levels too high, which narrows the gap of a compound of divalent Yb or closes it.", "Beside the open 4f shell of trivalent Ce, Eu or Yb, the gap in r²SCAN usually opens at the 4f levels, and was 4 to 8 times too narrow in our tests on five oxides.", "r²SCAN can choose the wrong magnetic order, or give one to a crystal that really has none."], "caution": "Some of these results are doubtful; see the notes after them.", "structure": {"cell": {"a": 13.239, "b": 4.105, "c": 7.899, "beta": 108.11}, "sites": [["Yb", "8f", 0.1715, 0.0118, 0.084], ["S", "4e", 0, 0.4475, 0.25], ["O", "8f", 0, 0.2325, 0.0986], ["O", "8f", 0.0958, 0.3497, 0.7997], ["O", "8f", 0.2447, 0.4774, 0.6228]], "relaxed_in": "r²SCAN", "starting_structure": "a guess, made by putting other elements into another crystal's structure, and relaxing or resizing it with learned potentials"}, "values": {"curie_temperature_K": null}, "ground_state": {"method": "r²SCAN", "program": "dft", "energy_above_hull_meV_per_atom": 0, "magnetic_order": "ferromagnetic", "kind_of_order_is_decided_in_this_method": false}, "notes_on_the_results": {"notes": ["Because of the f moments of Yb, none of the figures below is given as a value.", "They are fitted to E = −Σ J e·e over pairs of unit vectors, so a positive J favours parallel spins. There are 7 couplings, out to 5.6 Å, which take in those of longer bonds. The fit misses the energies by 0.00 meV per spin, where those energies span 3.1 meV per spin. The spins are Yb 1.0 μB, by the orders' net moments. Spin–orbit coupling is left out, and the functional describes the f moments of Yb badly, so what follows may be far from the truth.", "The chief couplings in meV, each with the first atom's number of such neighbours: Yb–Yb +0.48 (1 at 3.41 Å), +0.85 (2 at 3.47 Å), +0.91 (1 at 3.52 Å), +0.03 (2 at 3.95 Å), +0.41 (2 at 4.10 Å), −0.02 (1 at 4.32 Å), +0.09 (2 at 5.63 Å).", "All of one atom's couplings add up to: Yb +4.11 meV.", "Cooled in UppASD, the model ends in another collinear order, 0.02 meV per spin below this order. That gain is 0.8% of the cooled state's energy. In that state the Yb–Yb pairs at 4.32 Å that are parallel in this order have a mean cosine of −1.00.", "In a classical Monte Carlo (UppASD) the cooled state orders at 8.6 K, against 16 K in mean field. That state isn't the collinear order that was calculated. In one direction its order has next to no stiffness, since its layers or chains are hardly coupled or since couplings cancel, and a lone layer or chain of such spins never quite orders. So the Monte Carlo's figure is only an estimate: the temperature at which the order spreads across the finite sample that was simulated, or across one of its layers. Whether and where the real crystal orders would depend on its anisotropy and on quantum fluctuations, which are left out. The Curie–Weiss temperature is +16 K for these classical spins.", "The remaining notes are on the crystal's structure and ground state.", "Learned potentials relaxed some other structures of this formula and put them higher, and DFT didn't calculate them, so one may still be lower.", "The magnetic order is undecided, since the lowest states are too close to rank with confidence."]}, "run_times": {"this_property": ["r²SCAN single point, 13 runs (spin-polarised): from 8 s (18 atoms, 108 k-points) to 91 s (36 atoms, 60 k-points) on 16 vCPUs, summing to 7.3 min.", "UppASD, classical Heisenberg Monte Carlo temperature scan with the model's ground state (4 spins and 22 couplings per cell, supercells of some thousands of spins): 47 s on 16 vCPUs (Intel Xeon).", "Together these used 2.2 vCPU-hours."]}}